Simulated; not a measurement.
{"material": "amorphous SiO₂/largely crystalline HfO₂ with an oxide layer of 50% Tb and 50% W", "family": "dipole layers between amorphous silica and largely crystalline hafnia", "design": {"dopant": "W", "codopant": "Tb", "share": 50}, "added_cations_1e14_per_cm2": {"Tb": 3.63, "W": 3.63}, "method": "Learned potentials made this structure. NEP89 quenched the two films, and PET-MAD relaxed them, and then, with every mass set to 25 u, melted the middle of the stack at 5000 K, held it at 3200 K for 4.5 ps, cooled it to 1400 K in 9 ps and then to 100 K, and relaxed it. r²SCAN in our DFT code at 500 eV (PAW, Γ point, dipole correction) then relaxed it for up to 12 steps, towards 0.12 eV/Å. Atoms tagged 0 stayed where the potentials put them, and those tagged 2 moved as one body. The undoped stacks' and crystalline oxides' values were calculated beforehand in our DFT code, with the same PAW files. A threshold shift is the vacuum step of a blank, which is the same stack with a layer of HfO₂, less this stack's. The learned potential is poor for open 4f shells, so it melted Y in place of Tb, and only the DFT relaxation tells the two apart. There Tb is trivalent, with its 4f electrons held in the core, so their levels are left out of the gap.", "check_against_measurements": "This method missed its check: for six elements, differences between mean shifts were 0.32 V off, where 0.25 was allowed and predicting no change gives 0.44. That supports a large change's direction, and not its size. The other quantities are unchecked. No measured shift was compared for Tb. No measured shift was compared for W.", "limits": "There is no silicon channel, gate metal or fixed charge, and the layer was put at the interface by hand. The potentials have no explicit long-range electrostatics. PET-MAD's energies favour large dipoles more than r²SCAN's do, so it probably exaggerates differences between layers. The slab's free faces can set its gap. The melt's height is fixed by an assumed volume for each oxide, which the added thickness mostly repeats.", "note": "This is one small glass. Its step scatters from glass to glass by 0.6 to 1.2 V, depending on the layer, so only the mean of many is a prediction. A state's shares are as our DFT code divides it among the atoms, and another division would give other shares.", "caution": "Some of these results are doubtful; see the notes after them.", "zero_of_the_shifts": "The blank only adds HfO₂ to HfO₂, which should shift nothing, yet its vacuum step lies 0.26 ± 0.05 V from that of the stack with no layer, for an unknown cause. So the zero of these shifts is unsure by about that much, and those from the blank were mostly more negative than the measured ones. This layer's mean shift is negative from the blank and positive from the stack with no layer, so the calculation doesn't show which way it moves a threshold.", "threshold_shift_of_all_cells_V": {"mean": -0.208, "standard_error": 0.063, "cells": 125, "mean_from_the_stack_with_no_layer": 0.048}, "r2SCAN": {"vacuum_step_hafnia_less_silica_eV": -1.442, "slab_gap_eV": 3.819, "highest_filled_state_shares": {"O": 0.95, "Si": 0.0, "Hf": 0.05, "W": 0.0, "Tb": 0.0}, "lowest_empty_state_shares": {"O": 0.39, "Si": 0.0, "Hf": 0.03, "W": 0.53, "Tb": 0.05}, "threshold_shift_V": 0.668, "largest_force_left_eV_per_angstrom": 0.067, "dopants": {"Tb": {"effective_coordination_number": 4.9, "oxygen_bond_angstrom": 2.257, "share_of_its_oxygens_on_Si": 0.15, "share_of_its_oxygens_on_Hf": 0.4}, "W": {"effective_coordination_number": 4.1, "oxygen_bond_angstrom": 1.808, "share_of_its_oxygens_on_Si": 0.0, "share_of_its_oxygens_on_Hf": 0.35}}, "Si_O_Si_bridges": 47, "oxygens_on_one_Si": 2, "O_O_bonds": 0}, "structure_from_the_learned_potentials": {"cell_angstrom": [10.5, 10.5, 30.0], "elements": "O O O O O O Si O O O O Si O Si O O O O O O Si Si O O O Si O O Si Si O O Si O O O Si Si O O O Si O Si O Si O O O O O Si Si Si O O Si Si O Si O Si O Si O O O Si O O O Si O O O Hf O O O Hf Hf Hf O O O Hf Hf O O O O O O O O O O O Hf O O Hf O Hf O Hf O O Hf Hf O O Hf O O Hf Hf Hf O O O O O Hf Hf Hf O O O O O O Hf O O O Hf Hf O O Hf Hf O O O O O O O W O O Tb W W W O O Tb O O O O O O O Tb Tb O O", "tags": "10001101011011010100010001101011110100110100101110011000110110110010001012112222121121221212222111111221211221212112211222212111121221121112221211111111111111111111111111", "positions_angstrom": [[0.179, 5.494, 12.444], [0.661, 9.747, 8.138], [6.392, 0.08, 5.873], [7.056, 6.276, 7.763], [9.154, 1.094, 11.711], [6.584, 4.466, 9.642], [3.548, 4.322, 8.385], [0.924, 0.325, 12.795], [1.014, 5.761, 5.515], [2.237, 8.737, 10.127], [6.578, 7.476, 13.279], [2.032, 4.522, 5.814], [3.789, 7.021, 11.505], [6.41, 9.335, 9.914], [0.21, 8.219, 6.02], [8.576, 2.07, 9.405], [8.786, 9.761, 6.863], [3.637, 5.414, 9.54], [6.623, 9.384, 8.287], [3.448, 2.837, 9.032], [7.683, 5.137, 8.694], [3.553, 8.578, 11.085], [4.848, 4.446, 7.416], [6.923, 8.059, 5.938], [3.56, 4.6, 5.162], [10.345, 6.034, 9.462], [5.03, 4.605, 11.688], [0.083, 6.417, 7.926], [1.649, 10.05, 9.382], [8.781, 2.547, 7.887], [7.143, 8.038, 10.613], [2.519, 4.657, 11.819], [1.782, 9.513, 13.234], [3.198, 9.44, 12.41], [0.452, 0.403, 5.76], [0.614, 2.827, 11.842], [10.4, 6.648, 6.316], [6.131, 1.59, 6.44], [0.616, 4.683, 9.958], [8.996, 7.526, 12.428], [1.228, 3.154, 5.365], [0.958, 4.372, 11.534], [7.602, 1.926, 7.0], [0.953, 1.858, 6.326], [0.237, 7.21, 10.492], [5.069, 4.354, 5.809], [8.76, 5.82, 9.679], [4.862, 9.155, 10.333], [7.097, 2.779, 11.494], [2.431, 1.623, 6.936], [10.278, 2.245, 7.38], [0.269, 1.24, 11.659], [7.908, 1.542, 10.788], [3.51, 1.493, 8.128], [5.62, 2.829, 5.488], [5.017, 1.381, 7.594], [7.468, 7.22, 11.98], [6.556, 4.295, 11.264], [8.871, 6.285, 5.83], [3.753, 5.444, 11.156], [0.849, 0.648, 10.262], [7.275, 6.494, 6.171], [7.422, 5.508, 11.97], [0.013, 7.1, 12.106], [2.263, 4.556, 7.426], [8.531, 4.134, 7.755], [6.962, 0.253, 10.51], [10.399, 9.663, 6.692], [6.222, 5.468, 5.416], [3.064, 0.186, 8.937], [0.989, 8.108, 12.885], [7.186, 9.444, 6.752], [10.374, 7.986, 16.771], [4.009, 10.174, 24.826], [4.057, 9.192, 20.716], [9.256, 8.067, 20.694], [9.245, 2.527, 22.824], [7.505, 7.734, 24.78], [7.511, 10.176, 24.828], [5.756, 3.775, 24.408], [5.756, 2.845, 20.713], [7.508, 1.116, 23.303], [2.171, 4.118, 19.206], [7.446, 9.161, 20.953], [4.006, 2.481, 24.775], [0.484, 0.117, 19.544], [4.011, 6.361, 23.302], [9.258, 10.497, 23.014], [4.105, 6.685, 21.145], [4.005, 4.924, 24.834], [0.516, 9.156, 21.005], [2.251, 2.521, 22.823], [0.511, 4.92, 24.838], [9.253, 7.775, 22.822], [5.76, 10.498, 23.011], [7.556, 1.399, 21.148], [5.72, 1.464, 19.243], [7.806, 0.527, 17.378], [2.265, 2.707, 20.745], [7.428, 6.643, 20.869], [0.52, 3.902, 21.059], [5.76, 9.026, 24.4], [5.754, 2.524, 22.82], [3.906, 5.352, 19.561], [7.506, 4.925, 24.838], [9.278, 2.821, 20.73], [5.768, 4.417, 19.31], [0.501, 2.478, 24.778], [9.255, 3.775, 24.412], [5.753, 8.074, 20.551], [5.76, 5.245, 23.018], [9.352, 1.526, 19.151], [7.508, 6.364, 23.308], [7.543, 3.891, 20.934], [3.349, 7.473, 16.306], [2.262, 9.023, 24.401], [0.512, 6.358, 23.306], [7.543, 0.195, 19.504], [3.963, 3.884, 20.984], [2.267, 7.77, 22.816], [7.5, 2.482, 24.781], [4.015, 7.731, 24.774], [9.259, 5.248, 23.026], [2.27, 8.088, 20.719], [4.008, 1.112, 23.3], [0.529, 5.381, 19.634], [0.448, 6.654, 21.217], [6.061, 7.851, 16.282], [0.546, 1.369, 21.155], [0.516, 7.729, 24.772], [3.928, 10.326, 17.297], [2.26, 5.243, 23.016], [9.259, 9.027, 24.406], [5.306, 5.446, 15.587], [9.254, 9.515, 19.273], [0.509, 10.17, 24.831], [7.596, 5.291, 19.35], [4.01, 0.202, 19.293], [3.922, 1.368, 21.134], [2.256, 10.495, 23.012], [0.507, 1.11, 23.305], [2.257, 3.774, 24.408], [2.271, 1.535, 19.03], [5.761, 7.773, 22.816], [0.355, 0.127, 17.357], [5.819, 1.167, 15.144], [0.568, 5.321, 17.377], [6.445, 3.763, 14.092], [10.443, 2.766, 16.77], [4.787, 6.628, 16.833], [2.14, 9.446, 19.101], [7.88, 5.954, 17.342], [2.01, 9.166, 16.76], [9.515, 1.217, 16.797], [9.667, 6.38, 16.885], [5.601, 2.918, 15.45], [2.043, 9.658, 14.783], [6.585, 3.21, 16.844], [2.118, 3.471, 17.131], [3.728, 5.157, 17.526], [9.318, 0.883, 15.144], [9.489, 6.764, 19.101], [9.31, 4.241, 19.218], [5.255, 6.886, 18.741], [9.345, 5.991, 15.187], [2.207, 6.667, 19.335], [7.17, 5.838, 14.516], [5.932, 10.025, 16.586], [5.942, 9.475, 18.923], [3.788, 3.025, 15.813]]}, "structure_after_r2SCAN": {"cell_angstrom": [10.5, 10.5, 30.0], "elements": "O O O O O O Si O O O O Si O Si O O O O O O Si Si O O O Si O O Si Si O O Si O O O Si Si O O O Si O Si O Si O O O O O Si Si Si O O Si Si O Si O Si O Si O O O Si O O O Si O O O Hf O O O Hf Hf Hf O O O Hf Hf O O O O O O O O O O O Hf O O Hf O Hf O Hf O O Hf Hf O O Hf O O Hf Hf Hf O O O O O Hf Hf Hf O O O O O O Hf O O O Hf Hf O O Hf Hf O O O O O O O W O O Tb W W W O O Tb O O O O O O O Tb Tb O O", "tags": "10001101011011010100010001101011110100110100101110011000110110110010001012112222121121221212222111111221211221212112211222212111121221121112221211111111111111111111111111", "positions_angstrom": [[0.173, 5.456, 12.443], [0.661, 9.747, 8.138], [6.392, 0.08, 5.873], [7.056, 6.276, 7.763], [9.151, 1.083, 11.72], [6.578, 4.454, 9.628], [3.548, 4.322, 8.385], [0.899, 0.283, 12.839], [1.014, 5.761, 5.515], [2.239, 8.72, 10.12], [6.525, 7.434, 13.28], [2.032, 4.522, 5.814], [3.767, 7.002, 11.523], [6.409, 9.309, 9.919], [0.21, 8.219, 6.02], [8.582, 2.055, 9.404], [8.786, 9.761, 6.863], [3.628, 5.424, 9.532], [6.623, 9.384, 8.287], [3.448, 2.837, 9.032], [7.683, 5.137, 8.694], [3.543, 8.562, 11.096], [4.848, 4.446, 7.416], [6.923, 8.059, 5.938], [3.56, 4.6, 5.162], [10.339, 6.012, 9.458], [5.012, 4.58, 11.664], [0.083, 6.417, 7.926], [1.654, 10.038, 9.382], [8.781, 2.547, 7.887], [7.131, 8.008, 10.626], [2.508, 4.628, 11.797], [1.757, 9.461, 13.263], [3.17, 9.412, 12.426], [0.452, 0.403, 5.76], [0.623, 2.791, 11.869], [10.4, 6.648, 6.316], [6.131, 1.59, 6.44], [0.592, 4.649, 9.954], [8.974, 7.479, 12.436], [1.228, 3.154, 5.365], [0.947, 4.335, 11.527], [7.602, 1.926, 7.0], [0.953, 1.858, 6.326], [0.236, 7.18, 10.498], [5.069, 4.354, 5.809], [8.755, 5.811, 9.688], [4.858, 9.136, 10.346], [7.085, 2.752, 11.479], [2.431, 1.623, 6.936], [10.278, 2.245, 7.38], [0.268, 1.203, 11.686], [7.91, 1.517, 10.782], [3.51, 1.493, 8.128], [5.62, 2.829, 5.488], [5.017, 1.381, 7.594], [7.444, 7.182, 12.0], [6.538, 4.264, 11.244], [8.871, 6.285, 5.83], [3.738, 5.432, 11.148], [0.858, 0.612, 10.294], [7.275, 6.494, 6.171], [7.388, 5.466, 11.985], [-0.011, 7.06, 12.107], [2.263, 4.556, 7.426], [8.531, 4.134, 7.755], [6.971, 0.222, 10.515], [10.399, 9.663, 6.692], [6.222, 5.468, 5.416], [3.064, 0.186, 8.937], [0.967, 8.063, 12.887], [7.186, 9.444, 6.752], [10.163, 7.813, 16.846], [3.808, 9.988, 24.919], [3.856, 8.998, 20.82], [9.053, 7.874, 20.781], [9.044, 2.342, 22.917], [7.304, 7.548, 24.873], [7.31, 9.991, 24.922], [5.555, 3.589, 24.501], [5.558, 2.647, 20.807], [7.307, 0.931, 23.396], [1.985, 3.93, 19.289], [7.235, 8.972, 21.038], [3.805, 2.296, 24.868], [0.282, -0.078, 19.636], [3.81, 6.176, 23.395], [9.057, 10.312, 23.108], [3.916, 6.49, 21.238], [3.804, 4.739, 24.927], [0.315, 8.966, 21.092], [2.05, 2.335, 22.916], [0.31, 4.735, 24.931], [9.052, 7.589, 22.916], [5.559, 10.313, 23.104], [7.356, 1.207, 21.235], [5.512, 1.278, 19.335], [7.587, 0.334, 17.469], [2.064, 2.516, 20.83], [7.242, 6.453, 20.961], [0.328, 3.714, 21.141], [5.56, 8.841, 24.494], [5.553, 2.339, 22.913], [3.72, 5.155, 19.658], [7.305, 4.74, 24.931], [9.078, 2.631, 20.816], [5.569, 4.196, 19.402], [0.3, 2.293, 24.872], [9.054, 3.59, 24.506], [5.547, 7.885, 20.64], [5.559, 5.06, 23.111], [9.149, 1.333, 19.236], [7.307, 6.179, 23.401], [7.342, 3.7, 21.031], [3.176, 7.304, 16.412], [2.061, 8.838, 24.494], [0.311, 6.173, 23.399], [7.33, -0.003, 19.592], [3.76, 3.692, 21.078], [2.066, 7.585, 22.909], [7.3, 2.297, 24.874], [3.814, 7.546, 24.867], [9.058, 5.063, 23.119], [2.068, 7.895, 20.81], [3.807, 0.927, 23.394], [0.336, 5.192, 19.723], [0.246, 6.462, 21.309], [5.896, 7.656, 16.36], [0.342, 1.178, 21.246], [0.315, 7.544, 24.866], [3.714, 10.176, 17.387], [2.058, 5.057, 23.109], [9.058, 8.842, 24.499], [5.092, 5.282, 15.638], [9.048, 9.325, 19.371], [0.308, 9.984, 24.924], [7.38, 5.097, 19.447], [3.808, 0.002, 19.392], [3.718, 1.172, 21.224], [2.055, 10.309, 23.105], [0.306, 0.925, 23.398], [2.056, 3.589, 24.501], [2.065, 1.343, 19.125], [5.56, 7.588, 22.909], [0.154, -0.048, 17.456], [5.624, 1.016, 15.17], [0.369, 5.143, 17.46], [6.272, 3.642, 14.133], [10.204, 2.584, 16.876], [4.61, 6.438, 16.922], [1.947, 9.25, 19.194], [7.686, 5.773, 17.458], [1.814, 9.007, 16.812], [9.298, 1.031, 16.899], [9.461, 6.205, 16.982], [5.42, 2.77, 15.476], [2.001, 9.553, 14.822], [6.39, 3.035, 16.884], [1.924, 3.299, 17.186], [3.555, 4.977, 17.617], [9.138, 0.65, 15.251], [9.318, 6.589, 19.179], [9.104, 4.06, 19.32], [5.098, 6.679, 18.84], [9.116, 5.828, 15.282], [2.02, 6.471, 19.438], [6.956, 5.752, 14.553], [5.713, 9.858, 16.627], [5.715, 9.289, 19.01], [3.617, 2.887, 15.856]]}, "notes_on_the_results": {"known_limit": "Where our DFT code holds a lanthanide's 4f shell in the core, it uses pslibrary's PAW files with an added f projector. That projector was set by agreement with VASP, so a repeat in VASP isn't wholly independent. "}, "run_times": ["melt and quench of 2 cells with the learned potential PET-MAD, 64 runs (170 atoms): 2,822 to 5,839 s each on 4 vCPUs (AMD EPYC, Intel Xeon).", "r²SCAN relaxation in our DFT code, 128 runs (170 atoms): 163 to 1,241 s each on 16 vCPUs (AMD EPYC, Intel Xeon).", "HSE06 single point in our DFT code, 3 runs (170 atoms): 606 to 1,069 s each on 16 vCPUs (AMD EPYC, Intel Xeon)."]}